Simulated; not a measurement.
{"molecule": "TiCl3(NH3)", "what": "The cross section and rate for the ionisation of amminetrichlorotitanium by electrons, with its polarisability, in the gas", "formula": "H3Cl3NTi", "ligands": {"NH3": "ammine"}, "about": "Each species is calculated as one molecule in vacuum, in its lowest form found. Molecules are chosen to fill series, and some have never been made.", "series": ["The ions of MCl3(NH3), in the gas", "The ions of TiClₙ(NH3), in the gas"], "method": {"structure": "The lowest form found of the neutral, a doublet, from starts that the learned potential OrbMol-v2 proposed. It was relaxed in ωB97X-D3(BJ), in PySCF.", "cross_section": "The binary-encounter-Bethe (BEB) model of Kim and Rudd (Phys. Rev. A 50, 3954), a formula with no fitted constant, on the binding and kinetic energies of Hartree–Fock orbitals from PySCF 2.15.1. Those are in def2-TZVP. The level with the largest share (53%) of the orbital that ωB97X-D3(BJ)'s ion lacks is moved to ωB97M-V's vertical ionisation energy, as is any that lies above that, and the others keep Hartree–Fock's energies, which are often too deep. The rates depend strongly on those levels, so they're rougher than the peak. It's the total over all the ions that a collision gives, but leaves out excitation followed by autoionisation. Orbitals of like energies are listed together. Atoms beyond Ne have that basis uncontracted, and SBKJC core potentials, after Huo and Kim (Chem. Phys. Lett. 319, 576). Ionisation from those cores is left out.", "on_G₀W₀'s_levels": "The same sum, on ωB97X-D3(BJ)'s orbitals in that basis, with their binding energies from PySCF's G₀W₀ (density-fitted, by analytic continuation), and with no level moved. Each estimates a band of the photoelectron spectrum, without spin–orbit coupling, though beyond about 20 eV a real band often breaks up into satellites. Levels that DFT puts deeper than 40 eV only keep DFT's energies, and are marked so. A level's make-up is Löwdin's, in the free atoms' orbitals. Each spin has levels of its own, which only roughly stand for the ion's multiplets.", "dipole_and_polarisability": "ωB97M-V without its VV10 term, in PySCF, with all electrons in x2c-TZVPPall and diffuse functions. The polarisability is the electronic part alone, from the dipole in small static fields."}, "checks_against_measurements": ["On 1 measured peak cross section of a transition metal's compound, BEB on Hartree–Fock's levels is off by 0.30 Å² (2.0%), but that is too few to judge. BEB on G₀W₀'s levels is off by 9.7%.", "The rates, and the cross sections away from the peak, aren't checked.", "On 23 measured first photoelectron bands of transition metals' compounds (mostly closed shells), G₀W₀ is off by a mean of 0.25 eV (2.6%) and at most 0.7 eV, which passes the limit of 5% that was set beforehand. Their deeper levels aren't checked.", "On 16 measured polarisabilities (of hydrides, halides, three metallocenes and OsO4), ωB97M-V is off by a mean of 0.31 Å³ (3.6%), which passes the limit of 6% that was set beforehand, as do its trends. It had no case like this one, so this counts as unchecked."], "doubts": ["Some of these results are doubtful; see the notes after them."], "vertical_ionisation_energy_eV": {"ωB97M-V": 8.02, "PBE0-D3(BJ)": 7.77, "r²SCAN-D4": 7.3, "B2GP-PLYP-D3(BJ)": 7.52, "CCSD(T)": 7.64}, "Hartree–Fock_orbitals_[binding_eV,kinetic_eV,electrons]": [[11.3, 50.8, 1, "moved to the ionisation energy"], [11.8, 23.4, 2], [12.2, 22.7, 2], [12.6, 22.8, 4], [12.8, 22.6, 3], [13.3, 28.1, 4], [14.1, 26.5, 2], [14.7, 86.0, 1], [16.2, 41.9, 2], [20.2, 36.5, 4], [28.5, 15.8, 4], [29.0, 15.3, 2], [34.2, 49.8, 2], [50.0, 65.4, 2], [52.0, 65.5, 2], [53.5, 66.0, 2], [81.1, 37.2, 1], [83.1, 37.3, 1], [425.9, 601.8, 2]], "BEB_cross_section_Å²": {"10 eV": 0.164, "12 eV": 0.347, "15 eV": 2.18, "20 eV": 5.84, "30 eV": 10.7, "50 eV": 14.6, "70 eV": 15.4, "100 eV": 14.9, "200 eV": 11.8, "500 eV": 6.89, "1000 eV": 4.17}, "its_peak": {"eV": 72, "Å²": 15.4}, "BEB_rate_coefficient_for_Maxwellian_electrons_m³_per_s": {"kT = 2 eV": {"value": 3.6e-16, "with_the_methods'_highest_and_lowest_ionisation_energies": [3.6e-16, 4.7e-16]}, "kT = 3 eV": {"value": 3e-15, "with_the_methods'_highest_and_lowest_ionisation_energies": [3e-15, 3.4e-15]}, "kT = 5 eV": {"value": 2e-14, "with_the_methods'_highest_and_lowest_ionisation_energies": [2e-14, 2.1e-14]}, "kT = 10 eV": {"value": 1.1e-13, "with_the_methods'_highest_and_lowest_ionisation_energies": [1.1e-13, 1.1e-13]}}, "on_G₀W₀'s_levels": {"G₀W₀_levels_[binding_eV,kinetic_eV,electrons,make-up]": [[8.1, 92.8, 1, "60% Ti 3d, 34% Cl 3p"], [11.1, 23.8, 2, "99% Cl 3p"], [11.5, 23.6, 2, "94% Cl 3p"], [11.7, 23.3, 3, "94% Cl 3p"], [11.7, 26.4, 1, "92% Cl 3p"], [11.9, 36.9, 1, "72% Cl 3p, 26% Ti 3d"], [12.0, 23.9, 3, "92% Cl 3p"], [12.3, 30.5, 4, "83% Cl 3p"], [13.0, 28.8, 2, "82% Cl 3p"], [14.6, 43.0, 2, "80% N 2p"], [19.1, 37.1, 4, "66% N 2p, 30% H 1s"], [23.8, 16.0, 4, "94% Cl 3s"], [24.3, 15.5, 2, "88% Cl 3s"], [30.2, 50.6, 2, "61% N 2s, 34% H 1s"], [43.9, 64.7, 2, "98% Ti 3p", "DFT's"], [45.3, 65.0, 4, "98% Ti 3p", "DFT's"], [70.1, 36.9, 2, "98% Ti 3s", "DFT's"], [394.6, 601.4, 2, "100% N 1s", "DFT's"]], "BEB_cross_section_Å²": {"10 eV": 0.092, "12 eV": 0.421, "15 eV": 3.07, "20 eV": 7.15, "30 eV": 12.6, "50 eV": 16.7, "70 eV": 17.4, "100 eV": 16.8, "200 eV": 13.1, "500 eV": 7.64, "1000 eV": 4.61}, "its_peak": {"eV": 70, "Å²": 17.4}, "BEB_rate_coefficient_for_Maxwellian_electrons_m³_per_s": {"kT = 2 eV": 4.4e-16, "kT = 3 eV": 3.8e-15, "kT = 5 eV": 2.5e-14, "kT = 10 eV": 1.3e-13}, "agreement": "Its first level, at 8.15 eV, is 2% above ωB97M-V's vertical ionisation energy. Its peak is 13% above that on Hartree–Fock's levels, and its rate at kT = 3 eV is 26% above theirs."}, "in_ωB97M-V": {"dipole_moment_D": 5.21, "mean_polarisability_Å³": 14.0}, "atoms_in_ωB97X-D3(BJ)_Å": "Ti 0.000 0.000 0.000; Cl 1.609 1.239 -0.910; Cl -0.327 -0.200 2.208; Cl -1.866 -0.465 -1.166; N 0.921 -1.936 -0.291; H 0.267 -2.642 0.038; H 1.789 -2.049 0.224; H 1.103 -2.119 -1.273", "notes_on_the_results": {"doubts": ["ωB97M-V is 0.37 eV from CCSD(T) for the vertical ionisation energy, so the main value is unsure.", "CCSD(T) is unsure, since its triples move it by 0.81 eV for the vertical ionisation energy."]}, "run_times": ["ωB97X-D3(BJ) relaxations of a neutral species, with its vibrations, and its single points in four functionals and with spin–orbit coupling, and its ions at that structure, its Hartree–Fock orbitals and its dipole in small fields, in PySCF (8 atoms): 2,370 s on 4 vCPUs (AMD EPYC).", "ωB97X-D3(BJ) single points of a neutral and its cation, with the neutral's Hartree–Fock orbitals and G0W0 levels, in PySCF (8 atoms): 200 s on 4 vCPUs (Intel Xeon)."]}